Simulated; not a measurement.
{"formula": "FrTl4Br5", "space_group": "Immm", "property": "band gap", "method": {"name": "HSE06, without phonons or spin–orbit coupling, but for the values that name the coupling", "program": "dft", "known_error": "In our tests on ten halides of Tl or Pb, HSE06 without spin–orbit coupling missed the measured gap by 0.3 eV on average, either way."}, "notes": ["HSE06's band edges were sought on its k-mesh, at points where the ground state's bands lie at or near their edges, and where its own levels pointed to a narrower gap. So a place that symmetry doesn't fix is usually taken from those bands, and is only rough.", "The change that spin–orbit coupling makes to the gap is from HSE06 made self-consistent with it.", "In our tests on five halides of Tl or Pb, HSE06's gap with the coupling was 0.4 to 1.0 eV narrower than the measured one.", "Coordinates of k are in the reciprocal axes of the conventional cell.", "The remaining notes are on the crystal's structure and ground state.", "Nearly all the compounds of Fr from which the hull is built are copies of like elements' compounds, so a missing competing phase is likelier than usual."], "structure": {"cell": {"a": 4.734, "b": 6.795, "c": 23.975}, "sites": [["Fr", "2a", 0, 0, 0], ["Tl", "4i", 0, 0, 0.2072], ["Tl", "4i", 0, 0, 0.3985], ["Br", "2d", 0.5, 0, 0.5], ["Br", "4j", 0.5, 0, 0.1144], ["Br", "4j", 0.5, 0, 0.3055]], "relaxed_in": "r²SCAN+rVV10", "starting_structure": "a guess, made by putting other elements into another crystal's structure, with its cell estimated from like compounds, by learned potentials and a fit to DFT's volumes"}, "values": {"band_gap_eV": 3.27, "gap_type": "indirect", "valence_top_at": "zone-boundary point k = (0.5, 0.5, 0.5)", "conduction_bottom_at": "near k = (0, 0.43, 1)", "least_direct_gap_eV": 3.32, "least_direct_gap_at": "near k = (0, 0.54, 0)", "band_gap_with_spin_orbit_eV": 3.02, "least_direct_gap_with_spin_orbit_eV": 3.07}, "ground_state": {"method": "r²SCAN+rVV10", "program": "dft", "energy_above_hull_meV_per_atom": 52, "band_gap_eV": 2.82, "band_gap_with_spin_orbit_eV": 2.57, "magnetic_order": "none"}, "run_times": {"this_property": ["HSE06 single point with band energies, 2 runs (10 atoms): 29 s (15 k-points, bands at 3 k-points) and 32 s (25 k-points, bands at 9 k-points) on 16 vCPUs (Intel Xeon).", "HSE06+SOC single point with band energies (10 atoms, 15 k-points, bands at 3 k-points): 8.2 min on 32 vCPUs (Intel Xeon).", "Together these used 4.6 vCPU-hours."]}}